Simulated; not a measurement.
{"film": "amorphous In–Ga–Zn oxide (In:Ga:Zn = 5:1:6)", "defect": "an oxygen vacancy", "method": "Plane-wave PAW DFT in VASP 6.6.1, with the potentials In_d, Ga_d_GW, Zn, O and H, at 450 eV, in a periodic amorphous cell of about 72 metal atoms, made self-consistent at the one k-point (¼, ¼, ¼). Each run begins with a rough one in PBEsol, which in a charged cell gives a BRMIX warning, as it starts from neutral atoms. Every run is a single point at a structure that r²SCAN relaxed in our DFT code, in a cell that a learned potential had quenched. A defect's structure is a minimum from a search about one site. It needn't be the lowest there, nor its charge the stable one. The cell has one defect for about 100 O, and a uniform background cancels any charge. Its O are matched to the perfect film's by the least movement, which also names any vacant site, and a distance from the defect is from the nearest of that site and its H. r²SCAN and LAK are meta-GGAs, and HSE06 is a screened hybrid. A hyperfine coupling, as ESR or ENDOR sees it, is between the cell's one unpaired electron and a nucleus, with the atoms at rest, scalar relativity and no spin–orbit coupling. It has an isotropic (Fermi contact) part and a dipolar one, and its principal values include both. The core's polarisation is included for O, and left out for the metals. The nuclear g-factors are 5.586 for ¹H, −0.758 for ¹⁷O, 1.231 for ¹¹⁵In, 1.344 for ⁶⁹Ga and 0.350 for ⁶⁷Zn, from PySCF's table. An atom's spin is that within its own sphere, so the atoms' spins add up to less than one, and H's small sphere holds only about 37% of a neutral H atom's. The spread is the share of the atoms over which the spin lies, by the participation ratio of their spins' sizes. The pattern's standard deviation is that in field of all the ESR lines together, resolved splittings included, from the couplings of all the cell's In, Ga and H, taken as those isotopes, over all directions, at a g of 2 and in a much greater field. It isn't one line's width, and where one nucleus gives most of it, ESR may see separate lines. In, Ga and Zn count as bonded to O within 2.65, 2.35 and 2.5 Å, and to H within 2.45, 2.2 and 2.25, and H to O within 1.3.", "film's_making": "The film is modelled by 7 cubic, periodic and stoichiometric cells of 162 atoms, with no surface and no hydrogen of their own. A learned potential cooled each from a melt, at 10 K/ps from 1,900 to 700 K, at no pressure. 1 more of this film's cells was dropped for beginning to crystallise. r²SCAN relaxed the cells to zero pressure, though a cube keeps a shear stress of about 1 GPa, and aged them: it put a vacancy (neutral, and +2) or a proton at each O, or a hydride beside each metal atom, relaxed, undid that and relaxed again, and kept any form that was over 0.04 eV lower with no O–O or metal–metal bond. A wider search can still find lower ones. A sputtered or ALD film isn't made so, and its structure may differ.", "known_errors": "Such a form is almost never the stable one, and many sites have none. Of about 2,100, 99% lay over the mean of the two neighbouring charges in HSE06, and a neutral H atom by 1.7 to 3.2 eV. In eight small radicals in r²SCAN, each element's largest principal values were on average within 3% of those of PySCF with all electrons. In another, whose spin lies in a p orbital of O, r²SCAN's isotropic part there was 50% too large, and HSE06's 4%. At a Zn with spin in its d shell, the core's term that is left out can exceed the isotropic coupling. In six defects' cells in r²SCAN, four k-points moved the largest isotropic coupling by at most 3%, though in three the gap closed, so a larger cell, which wasn't tried, might not hold the electron so. LAK's and HSE06's values are at r²SCAN's structure, and would differ at their own. No second code has repeated a film.", "lab_check": "Against the largest principal values at ten nuclei, of interstitial Zn in ZnSe, H in CaF₂, muonium in MgO and the radicals ZnH, GaO and InO, HSE06's median miss was 5%, with eight within 30%, which passes our bars of 15% and three quarters. r²SCAN's was 5%, and LAK's 6%. But the only Ga and In among them, in GaO and InO, were 46 and 68% too small in HSE06, 30 and 44% in r²SCAN, and 10 and 12% in LAK. We found no measured coupling of a vacancy, or in a film.", "series": "Hyperfine couplings: oxygen vacancies in amorphous In–Ga–Zn oxide (In:Ga:Zn = 5:1:6)", "cell": {"name": "cell 4, site 100", "atoms_with_no_defect": "In30 Ga6 Zn36 O90", "side_Å": 12.75, "film's_density_g/cm³": 6.14}, "charge": "+1", "metals_about_the_vacant_site_in_the_perfect_film": "In2GaZn", "atoms_within_4_Å_of_the_defect_or_described_below,_by_their_numbers_in_this_cell,_xyz_in_Å": "the vacant site: 0.00 0.00 0.00; Ga 33: -1.31 0.02 1.25; In 28: 1.69 0.35 1.07; Zn 40: 0.05 -1.17 -2.06; O 136: 1.48 1.88 -0.22; O 90: -2.39 -1.10 0.30; O 153: -1.53 1.87 1.16; In 4: -0.41 2.59 -0.63; O 149: 2.14 -1.67 0.79; O 86: -1.73 1.72 -1.90; O 128: -1.80 -1.17 -2.59; O 129: 1.89 -1.63 -2.30; O 160: 0.43 0.44 -3.34; O 111: -1.58 -0.34 3.01; O 88: 1.35 -0.21 3.15; O 131: -0.35 -3.19 -1.29; In 13: -1.60 -3.15 0.38; Zn 51: -3.18 -0.08 -1.63; Zn 63: 1.36 -2.14 2.56; O 94: -0.53 -2.91 2.17; Zn 46: 2.36 0.06 -3.17; In 5: 2.80 3.14 -1.29; In 19: -4.59 -1.30 0.63", "electrons": "one more than O²⁻, OH⁻, H⁻ and H₂ need", "spin's_spread": {"r²SCAN": 0.059, "LAK": 0.056, "HSE06": 0.051}, "atom_with_the_most_spin_in_its_sphere": {"r²SCAN": "Ga 33", "LAK": "Ga 33", "HSE06": "Ga 33"}, "nuclei,_which_are_any_H_and_the_atoms_with_the_most_spin_or_contact_density": [{"nucleus": "⁶⁹Ga of atom 33", "neighbours": "O at 1.81, 1.83 and 1.87 Å; nearest metal In at 3.02 Å", "from_the_defect_Å": 1.81, "in_the_perfect_film": "O at 1.82, 1.82, 1.84 and 1.88 Å; nearest metal Zn at 3.15 Å", "moved_from_there_Å": 0.17, "spin_in_s,_p_and_d": {"r²SCAN": "0.060 0.093 0.011", "LAK": "0.063 0.096 0.011", "HSE06": "0.062 0.097 0.013"}, "isotropic_coupling_MHz": {"r²SCAN": 1131, "LAK": 1194, "HSE06": 1148}, "principal_values_MHz": {"r²SCAN": [1066, 1069, 1257], "LAK": [1123, 1126, 1332], "HSE06": [1081, 1084, 1279]}}, {"nucleus": "¹⁷O of atom 153", "neighbours_(and_how_many_O_each_metal_has)": "Ga at 1.87 Å (3 O), In at 2.23 Å (5 O), In at 2.29 Å (6 O), In at 2.32 Å (6 O)", "from_the_defect_Å": 2.68, "in_the_perfect_film": "Ga at 1.88 Å (4 O), In at 2.24 Å (5 O), In at 2.25 Å (6 O), In at 2.26 Å (6 O)", "moved_from_there_Å": 0.11, "spin_in_s,_p_and_d": {"r²SCAN": "0.005 0.067 0.000", "LAK": "0.005 0.070 0.000", "HSE06": "0.005 0.066 0.000"}, "isotropic_coupling_MHz": {"r²SCAN": -44.6, "LAK": -48.7, "HSE06": -44.7}, "principal_values_MHz": {"r²SCAN": [-31.1, -31.3, -71.3], "LAK": [-35.4, -35.9, -74.8], "HSE06": [-31.0, -31.4, -71.6]}}, {"nucleus": "¹¹⁵In of atom 28", "neighbours": "O at 2.01, 2.09, 2.12 and 2.18 Å; nearest metal Zn at 2.92 Å", "from_the_defect_Å": 2.03, "in_the_perfect_film": "O at 2.03, 2.10, 2.13, 2.15 and 2.21 Å; nearest metal Zn at 2.94 Å", "moved_from_there_Å": 0.22, "spin_in_s,_p_and_d": {"r²SCAN": "0.023 0.028 0.017", "LAK": "0.022 0.029 0.017", "HSE06": "0.028 0.030 0.018"}, "isotropic_coupling_MHz": {"r²SCAN": 680, "LAK": 625, "HSE06": 745}, "principal_values_MHz": {"r²SCAN": [631, 647, 762], "LAK": [573, 588, 716], "HSE06": [692, 706, 836]}}, {"nucleus": "¹⁷O of atom 149", "neighbours_(and_how_many_O_each_metal_has)": "Zn at 1.99 Å (4 O), In at 2.09 Å (4 O), In at 2.19 Å (5 O), Zn at 2.24 Å (5 O)", "from_the_defect_Å": 2.83, "in_the_perfect_film": "Zn at 1.99 Å (4 O), Zn at 2.10 Å (5 O), In at 2.10 Å (5 O), In at 2.19 Å (5 O)", "moved_from_there_Å": 0.18, "spin_in_s,_p_and_d": {"r²SCAN": "0.003 0.053 0.000", "LAK": "0.003 0.055 0.000", "HSE06": "0.004 0.050 0.000"}, "isotropic_coupling_MHz": {"r²SCAN": -26.7, "LAK": -28.4, "HSE06": -27.3}, "principal_values_MHz": {"r²SCAN": [-16.3, -16.4, -47.3], "LAK": [-18.4, -18.5, -48.4], "HSE06": [-17.2, -17.3, -47.3]}}, {"nucleus": "¹¹⁵In of atom 5", "neighbours": "O at 2.11, 2.12, 2.13, 2.16, 2.33 and 2.39 Å; nearest metal Zn at 3.03 Å", "from_the_defect_Å": 4.4, "in_the_perfect_film": "O at 2.08, 2.12, 2.13, 2.15, 2.26 and 2.46 Å; nearest metal Zn at 3.02 Å", "moved_from_there_Å": 0.06, "spin_in_s,_p_and_d": {"r²SCAN": "0.004 0.004 0.001", "LAK": "0.004 0.004 0.001", "HSE06": "0.004 0.004 0.001"}, "isotropic_coupling_MHz": {"r²SCAN": 110, "LAK": 96, "HSE06": 108}, "principal_values_MHz": {"r²SCAN": [106, 106, 119], "LAK": [91, 92, 105], "HSE06": [103, 103, 117]}}, {"nucleus": "¹¹⁵In of atom 19", "neighbours": "O at 2.08, 2.11, 2.12, 2.23 and 2.23 Å; nearest metal Zn at 2.92 Å", "from_the_defect_Å": 4.81, "in_the_perfect_film": "O at 2.08, 2.11, 2.13, 2.13 and 2.17 Å; nearest metal Zn at 2.94 Å", "moved_from_there_Å": 0.11, "spin_in_s,_p_and_d": {"r²SCAN": "0.002 0.002 0.001", "LAK": "0.002 0.002 0.001", "HSE06": "0.002 0.002 0.001"}, "isotropic_coupling_MHz": {"r²SCAN": 69.6, "LAK": 58.5, "HSE06": 62.6}, "principal_values_MHz": {"r²SCAN": [66.3, 66.6, 76.0], "LAK": [54.9, 55.1, 65.4], "HSE06": [59.2, 59.5, 69.0]}}], "ESR_pattern's_standard_deviation_mT": {"whole": {"r²SCAN": 84.7, "LAK": 81.3, "HSE06": 90.5}, "without_the_nucleus_that_adds_most": {"r²SCAN": 47.6, "LAK": 49.4, "HSE06": 48.0}}, "run_times": ["r²SCAN single point with spin, and hyperfine couplings, in VASP (161 atoms): 2,205 s on 16 vCPUs (AMD EPYC).", "LAK single point with spin, and hyperfine couplings, in VASP (161 atoms): 1,522 s on 16 vCPUs (AMD EPYC).", "HSE06 single point with spin, and hyperfine couplings, in VASP (161 atoms): 2,901 s on 32 vCPUs (Intel Xeon)."]}